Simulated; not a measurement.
{"formula": "Tl2O", "space_group": "R-3m", "property": "relaxed structure and ground state", "method": {"name": "vdW-DF3-opt2", "program": "VASP 6.6.1", "in_general": "The crystal is relaxed with density functional theory in VASP, a plane-wave PAW code, using vdW-DF3-opt2, a nonlocal van der Waals functional, with spin. DFT starts from a learned potential's guess (PET-MAD or PET-OMat) where that lies near the starting structure, and from the starting structure too where the guess goes far. A few collinear magnetic orders are tried wherever a moment survives, and the relaxation keeps the starting symmetry unless such an order lowers it. All this is at 0 K, for perfectly ordered crystals, without zero-point energy, spin–orbit coupling or a Hubbard U. VASP gives the energies, forces and stresses, and our own optimiser moves the atoms and the cell, with the stress corrected for the finite cutoff.", "caveats": ["Spin–orbit coupling, which is left out, may narrow or close this gap. In our tests on 202 insulators with thallium, pooled over methods from PBE and r²SCAN to hybrids and G₀W₀, it took 0.15 eV off the gap in the median, and up to 1.0."]}, "structure": {"cell": {"a": 3.554, "c": 38.276}, "sites": [["Tl", "6c", 0, 0, 0.1226], ["Tl", "6c", 0, 0, 0.2897], ["O", "6c", 0, 0, 0.4166]], "relaxed_in": "vdW-DF3-opt2", "starting_structure": "a measured one from the Crystallography Open Database", "before_relaxation": {"space_group": "R-3m", "cell": {"a": 3.516, "c": 37.84}, "sites": [["Tl", "6c", 0, 0, 0.123], ["Tl", "6c", 0, 0, 0.29], ["O", "6c", 0, 0, 0.417]]}}, "values": {"volume_Å3_per_atom": 23.26, "density_g_per_cm3": 10.11, "formation_energy_eV_per_atom": -0.653, "band_gap_eV": 0.51, "least_direct_gap_eV": 0.56, "magnetic_order": "none"}, "measured": ["Measured at an unlisted temperature: a = 3.516 Å and c = 37.840 Å (Sabrowsky, Zeitschrift für anorganische und allgemeine Chemie 381, 266, 1971; COD 1528007). The relaxed volume is 3.4% larger. In the measured cell, the relaxed fractional coordinates put every atom within 0.02 Å of its measured place."], "notes_on_the_results": {"notes": ["Relaxed Tl₂O: space group R-3m, 6 atoms in the primitive cell, 23.26 Å³ per atom, 10.11 g/cm³", "Neighbours: Tl1 has 3 O at 2.55 Å [TlO₃ trigonal pyramid]. Tl2 has 3 O at 2.55 Å [TlO₃ trigonal pyramid]. O has 6 Tl at 2.55 Å [OTl₆ octahedron]. The shortest Tl–Tl distance is 3.55 Å.", "The strongest bonds, judged by their lengths, form layers, and the shortest contact between those is Tl–Tl at 3.92 Å.", "Formation energy: −0.653 eV per atom, from hcp Tl (space group P6_3/mmc) and O₂ molecules.", "Magnetism: no moments survive from a start with parallel spins.", "Band gap (vdW-DF3-opt2): 0.51 eV, indirect, from Γ to the zone-boundary point k = (0.5, 0, 0.5). The least direct gap is 0.56 eV, at Γ. Spin–orbit coupling, which is left out, may narrow or close this gap. In our tests on 202 insulators with thallium, pooled over methods from PBE and r²SCAN to hybrids and G₀W₀, it took 0.15 eV off the gap in the median, and up to 1.0. Here k is in the reciprocal axes of the conventional cell."]}, "run_times": {"this_calculation": ["VASP, vdW-DF3-opt2 single point (6 atoms, 49 k-points, spin-polarised, light settings): 30 s on 16 vCPUs (AMD EPYC).", "The learned potential PET-OMat, finite-difference Hessian to precondition DFT's relaxation, 2 runs (6 atoms): 7 to 18 s each on 4 vCPUs (AMD EPYC).", "VASP, vdW-DF3-opt2 relaxation, 2 runs (6 atoms): 88 s (169 k-points, 3 steps) and 1.9 min (100 k-points, 5 steps) on 16 vCPUs (AMD EPYC).", "VASP, vdW-DF3-opt2 single point with band energies (6 atoms, 169 k-points, bands at 138 k-points): 84 s on 16 vCPUs (AMD EPYC).", "Together these used 86 vCPU-minutes."]}}